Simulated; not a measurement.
{"material": "monolayer MoSSe (S side down) on Os(0001)", "family": "contacts to monolayer semiconductors", "design": {"channel": "S-down-MoSSe", "contact": "Os", "face": null}, "system": "monolayer MoSSe (S side down) on Os(0001)", "channel": "MoSSe (S side down)", "contact": "Os", "contact_structure": "hcp", "contact_face": "(0001)", "method": "One unstrained sheet on a slab of the contact, relaxed in r²SCAN+rVV10 by our DFT code, with 0.1 eV of Gaussian smearing, from a structure that the learned potential PET-MAD had chosen and relaxed. The free sheet's HSE06 band edges, with spin–orbit shifts from r²SCAN in VASP, are placed by the electrostatic potential at the sheet's innermost atoms. The values are the cells' weighted mean.", "check_against_measurements": {"summary": "Against published spectra of 18 monolayers on clean conductors (such as those of Bruix et al.), hole barriers were 0.20 eV off (root mean square, and 0.64 at worst), and the change from one channel to another 0.13 eV off, while three monolayer transistors' electron barriers (Xing et al. and Liu et al.) were 0.16 to 0.63 eV under the calculated ones. The change from one contact to another is much less sure: in those spectra it was 0.23 eV off, no better than predicting no change (0.20), and in devices, mostly of thicker flakes that were calculated as one sheet, it was 0.34 eV off against 0.42, a gain that rests on one laboratory's series, with only 5 of 14 large calculated changes measured at half their size or more. One more measured contact gave no result, as its relaxation didn't settle. A later comparison, with one spectrum each of MoSSe, WSSe, PtTe₂, phosphorene, arsenene and PbI₂ (such as that of Sakano et al.), was worse: their hole barriers were 0.38 eV off (0.73 for phosphorene), and a change of channel 0.41 eV, against 0.73 for predicting none. Beyond those, only the dichalcogenides of Mo and W, PtSe₂, InSe and GaSe were compared. The other properties, the metallic compounds and most of the other contacts weren't.", "properties": {"electron barrier": {"bar": "missed, with an error of 0.23 eV in a change of contact in spectra, against 0.20 for predicting no change, though it met the bar in devices and, over all the spectra, for a change of channel", "least_change_taken_as_resolved": "0.45 eV"}, "hole barrier": {"bar": "missed, with an error of 0.23 eV in a change of contact in spectra, against 0.20 for predicting no change, though it met the bar in devices and, over all the spectra, for a change of channel", "least_change_taken_as_resolved": "0.45 eV"}}, "failed": {"a barrier's change between two contacts, against spectra": "an error in a change of 0.23 eV, against a bar of 0.40 and 0.20 for predicting no change, though it beat that against devices"}}, "limits": "This is an ideal, clean and static contact to an undoped sheet, unlike a metal that is evaporated straight onto one. The free sheet's edges are moved rigidly, which leaves out the contact's screening of the gap and the mixing of their states. Barriers read from transistors can be far lower. Only pure Fe, Co and Ni have spin, and no charge density wave is looked for, though a contact's free top layer can relax into one. The sheet can shift one thin slab's work function by up to about 0.3 eV.", "notes": ["its edges are moved with the potential at its middle, so once carriers enter a band that lies on one side, the barriers can be off by about 0.3 eV"], "caution": "Some of these results are doubtful; see the notes after them.", "definitions": "The electron barrier is the sheet's conduction edge less the Fermi level, and the hole barrier the Fermi level less its valence edge. The spacing is between the two facing planes of atoms. The work of separation parts the two without letting either relax.", "free_sheet": {"structure": "Janus 2H", "lattice_A": [3.237, 3.237], "ionisation_energy_eV": 6.376, "electron_affinity_eV": 4.429}, "values": {"electron_barrier_eV": 0.684, "hole_barrier_eV": 1.263, "work_function_of_slab_underside_eV": 5.512, "vacuum_level_change_on_adding_sheet_eV": -1.19, "rigid_work_of_separation_J_per_m2": 1.49, "spacing_between_outer_planes_A": 2.311}, "cells": [{"contact_thickness": "5 planes", "contact_strains": [-0.0139, -0.0139], "area_A2": 81.65, "weight": 0.5, "values": {"electron_barrier_eV": 0.694, "hole_barrier_eV": 1.254, "work_function_of_slab_underside_eV": 5.497, "vacuum_level_change_on_adding_sheet_eV": -1.168, "rigid_work_of_separation_J_per_m2": 1.508, "spacing_between_outer_planes_A": 2.308}, "largest_force_eV_per_A": 0.026, "structure_from_learned_potential": {"cell_A": [[9.71, 0.0, 0.0], [-4.855, 8.409, 0.0], [0.0, 0.0, 28.353]], "symbols": ["Mo", "S", "Se", "Mo", "S", "Se", "Mo", "S", "Se", "Mo", "S", "Se", "Mo", "S", "Se", "Mo", "S", "Se", "Mo", "S", "Se", "Mo", "S", "Se", "Mo", "S", "Se", "Os", "Os", "Os", "Os", "Os", "Os", "Os", "Os", "Os", "Os", "Os", "Os", "Os", "Os", "Os", "Os", "Os", "Os", "Os", "Os", "Os", "Os", "Os", "Os", "Os", "Os", "Os", "Os", "Os", "Os", "Os", "Os", "Os", "Os", "Os", "Os", "Os", "Os", "Os", "Os", "Os", "Os", "Os", "Os", "Os", "Os", "Os", "Os", "Os", "Os", "Os", "Os", "Os", "Os", "Os", "Os", "Os", "Os", "Os", "Os", "Os", "Os", "Os", "Os", "Os"], "positions_A": [[3.862, 3.105, 19.58], [3.912, 5.064, 18.057], [3.892, 4.961, 21.3], [2.279, 5.917, 19.636], [2.235, 7.761, 18.068], [2.234, 7.76, 21.353], [0.612, 8.643, 19.637], [0.572, 10.465, 18.058], [0.573, 10.548, 21.299], [7.036, 3.072, 19.622], [7.09, 4.957, 18.088], [7.089, 4.957, 21.297], [5.484, 5.944, 19.621], [5.409, 7.849, 18.059], [5.48, 7.804, 21.299], [3.807, 8.722, 19.637], [3.732, 10.56, 18.058], [3.828, 10.595, 21.301], [10.306, 3.089, 19.58], [10.433, 4.968, 18.058], [10.359, 4.928, 21.298], [8.744, 5.855, 19.621], [8.77, 7.658, 18.056], [8.691, 7.724, 21.3], [7.097, 8.679, 19.58], [7.089, 10.565, 18.059], [7.09, 10.564, 21.246], [0.047, -0.041, 15.65], [2.62, 0.662, 15.561], [0.76, 2.573, 15.562], [-1.132, 4.528, 15.57], [-2.983, 6.457, 15.569], [5.238, 1.353, 15.65], [3.342, 3.229, 15.561], [1.436, 5.153, 15.649], [-0.405, 7.156, 15.649], [7.895, 1.946, 15.648], [5.981, 3.89, 15.569], [4.087, 5.772, 15.648], [2.24, 7.761, 15.688], [-0.374, 1.509, 13.503], [2.241, 2.156, 13.503], [0.374, 4.097, 13.503], [-1.494, 6.037, 13.503], [-3.361, 7.978, 13.503], [4.855, 2.803, 13.503], [2.988, 4.744, 13.503], [1.12, 6.684, 13.503], [4.108, 0.216, 13.503], [7.469, 3.45, 13.503], [5.602, 5.39, 13.503], [3.735, 7.331, 13.503], [6.722, 0.862, 13.503], [0.0, 0.0, 11.302], [2.614, 0.647, 11.302], [0.747, 2.587, 11.302], [-1.12, 4.528, 11.302], [-2.988, 6.468, 11.302], [5.228, 1.294, 11.302], [3.361, 3.234, 11.302], [1.494, 5.175, 11.302], [-0.374, 7.115, 11.302], [7.843, 1.941, 11.302], [5.975, 3.881, 11.302], [4.108, 5.822, 11.302], [2.241, 7.762, 11.302], [-0.374, 1.509, 9.105], [2.241, 2.156, 9.105], [0.374, 4.097, 9.105], [-1.494, 6.037, 9.105], [-3.361, 7.978, 9.105], [4.855, 2.803, 9.105], [2.988, 4.744, 9.105], [1.12, 6.684, 9.105], [4.108, 0.216, 9.105], [7.469, 3.45, 9.105], [5.602, 5.39, 9.105], [3.735, 7.331, 9.105], [6.722, 0.862, 9.105], [0.0, 0.0, 7.0], [2.614, 0.647, 7.0], [0.747, 2.587, 7.0], [-1.12, 4.528, 7.0], [-2.988, 6.468, 7.0], [5.228, 1.294, 7.0], [3.361, 3.234, 7.0], [1.494, 5.175, 7.0], [-0.374, 7.115, 7.0], [7.843, 1.941, 7.0], [5.975, 3.881, 7.0], [4.108, 5.822, 7.0], [2.241, 7.762, 7.0]]}, "structure_after_dft": {"cell_A": [[9.71, 0.0, 0.0], [-4.855, 8.409, 0.0], [0.0, 0.0, 28.353]], "symbols": ["Mo", "S", "Se", "Mo", "S", "Se", "Mo", "S", "Se", "Mo", "S", "Se", "Mo", "S", "Se", "Mo", "S", "Se", "Mo", "S", "Se", "Mo", "S", "Se", "Mo", "S", "Se", "Os", "Os", "Os", "Os", "Os", "Os", "Os", "Os", "Os", "Os", "Os", "Os", "Os", "Os", "Os", "Os", "Os", "Os", "Os", "Os", "Os", "Os", "Os", "Os", "Os", "Os", "Os", "Os", "Os", "Os", "Os", "Os", "Os", "Os", "Os", "Os", "Os", "Os", "Os", "Os", "Os", "Os", "Os", "Os", "Os", "Os", "Os", "Os", "Os", "Os", "Os", "Os", "Os", "Os", "Os", "Os", "Os", "Os", "Os", "Os", "Os", "Os", "Os", "Os", "Os"], "positions_A": [[3.864, 3.115, 19.451], [3.914, 5.109, 17.978], [3.925, 4.958, 21.206], [2.29, 5.917, 19.587], [2.242, 7.764, 18.053], [2.242, 7.765, 21.306], [0.617, 8.647, 19.586], [0.575, 10.441, 17.984], [0.565, 10.579, 21.208], [7.03, 3.088, 19.512], [7.097, 4.964, 17.814], [7.097, 4.962, 21.187], [5.507, 5.957, 19.513], [5.392, 7.87, 17.985], [5.517, 7.811, 21.208], [3.818, 8.731, 19.586], [3.706, 10.54, 17.977], [3.831, 10.627, 21.206], [10.312, 3.085, 19.451], [10.468, 4.983, 17.985], [10.354, 4.905, 21.209], [8.753, 5.841, 19.513], [8.816, 7.645, 17.978], [8.679, 7.711, 21.206], [7.114, 8.685, 19.451], [7.096, 10.568, 17.74], [7.097, 10.568, 21.102], [0.045, -0.054, 15.658], [2.628, 0.69, 15.61], [0.777, 2.554, 15.61], [-1.144, 4.533, 15.598], [-2.98, 6.445, 15.599], [5.253, 1.36, 15.658], [3.318, 3.224, 15.61], [1.425, 5.163, 15.658], [-0.397, 7.168, 15.654], [7.899, 1.935, 15.654], [5.992, 3.898, 15.598], [4.075, 5.775, 15.655], [2.241, 7.762, 15.702], [-0.374, 1.509, 13.535], [2.241, 2.156, 13.535], [0.374, 4.097, 13.535], [-1.494, 6.037, 13.535], [-3.361, 7.978, 13.535], [4.855, 2.803, 13.535], [2.988, 4.744, 13.535], [1.12, 6.684, 13.535], [4.108, 0.216, 13.535], [7.469, 3.45, 13.535], [5.602, 5.39, 13.535], [3.735, 7.331, 13.535], [6.722, 0.862, 13.535], [0.0, 0.0, 11.349], [2.614, 0.647, 11.349], [0.747, 2.587, 11.349], [-1.12, 4.528, 11.349], [-2.988, 6.468, 11.349], [5.228, 1.294, 11.349], [3.361, 3.234, 11.349], [1.494, 5.175, 11.349], [-0.374, 7.115, 11.349], [7.843, 1.941, 11.349], [5.975, 3.881, 11.349], [4.108, 5.822, 11.349], [2.241, 7.762, 11.349], [-0.374, 1.509, 9.166], [2.241, 2.156, 9.166], [0.374, 4.097, 9.166], [-1.494, 6.037, 9.166], [-3.361, 7.978, 9.166], [4.855, 2.803, 9.166], [2.988, 4.744, 9.166], [1.12, 6.684, 9.166], [4.108, 0.216, 9.166], [7.469, 3.45, 9.166], [5.602, 5.39, 9.166], [3.735, 7.331, 9.166], [6.722, 0.862, 9.166], [0.0, 0.0, 7.074], [2.614, 0.647, 7.074], [0.747, 2.587, 7.074], [-1.12, 4.528, 7.074], [-2.988, 6.468, 7.074], [5.228, 1.294, 7.074], [3.361, 3.234, 7.074], [1.494, 5.175, 7.074], [-0.374, 7.115, 7.074], [7.843, 1.941, 7.074], [5.975, 3.881, 7.074], [4.108, 5.822, 7.074], [2.241, 7.762, 7.074]]}}, {"contact_thickness": "6 planes", "contact_strains": [-0.0139, -0.0139], "area_A2": 81.65, "weight": 0.5, "values": {"electron_barrier_eV": 0.674, "hole_barrier_eV": 1.273, "work_function_of_slab_underside_eV": 5.527, "vacuum_level_change_on_adding_sheet_eV": -1.213, "rigid_work_of_separation_J_per_m2": 1.472, "spacing_between_outer_planes_A": 2.315}, "largest_force_eV_per_A": 0.039, "structure_from_learned_potential": {"cell_A": [[9.71, 0.0, 0.0], [-4.855, 8.409, 0.0], [0.0, 0.0, 30.535]], "symbols": ["Mo", "S", "Se", "Mo", "S", "Se", "Mo", "S", "Se", "Mo", "S", "Se", "Mo", "S", "Se", "Mo", "S", "Se", "Mo", "S", "Se", "Mo", "S", "Se", "Mo", "S", "Se", "Os", "Os", "Os", "Os", "Os", "Os", "Os", "Os", "Os", "Os", "Os", "Os", "Os", "Os", "Os", "Os", "Os", "Os", "Os", "Os", "Os", "Os", "Os", "Os", "Os", "Os", "Os", "Os", "Os", "Os", "Os", "Os", "Os", "Os", "Os", "Os", "Os", "Os", "Os", "Os", "Os", "Os", "Os", "Os", "Os", "Os", "Os", "Os", "Os", "Os", "Os", "Os", "Os", "Os", "Os", "Os", "Os", "Os", "Os", "Os", "Os", "Os", "Os", "Os", "Os", "Os", "Os", "Os", "Os", "Os", "Os", "Os", "Os", "Os", "Os", "Os", "Os", "Os"], "positions_A": [[6.602, 1.416, 21.804], [6.528, 3.321, 20.242], [6.599, 3.277, 23.48], [4.926, 4.195, 21.819], [4.852, 6.032, 20.24], [4.948, 6.068, 23.483], [3.3, 6.954, 21.804], [3.354, 8.838, 20.271], [3.353, 8.838, 23.48], [9.864, 1.327, 21.803], [9.89, 3.13, 20.238], [9.81, 3.196, 23.483], [8.216, 4.151, 21.762], [8.209, 6.037, 20.243], [8.209, 6.036, 23.429], [6.57, 6.97, 21.763], [6.698, 8.85, 20.241], [6.623, 8.809, 23.48], [13.108, 1.39, 21.819], [13.064, 3.233, 20.251], [13.063, 3.233, 23.535], [11.441, 4.116, 21.819], [11.401, 5.938, 20.24], [11.402, 6.021, 23.482], [9.836, 6.987, 21.763], [9.886, 8.945, 20.239], [9.867, 8.843, 23.483], [-0.011, -0.0, 17.751], [2.556, 0.625, 17.831], [0.715, 2.628, 17.83], [-1.115, 4.544, 17.743], [-2.974, 6.453, 17.744], [5.208, 1.244, 17.83], [3.361, 3.233, 17.87], [1.503, 5.234, 17.832], [-0.393, 7.11, 17.742], [7.847, 1.929, 17.751], [6.023, 3.84, 17.832], [4.16, 5.828, 17.83], [2.247, 7.771, 17.751], [-0.374, 1.509, 15.685], [2.241, 2.156, 15.685], [0.374, 4.097, 15.685], [-1.494, 6.037, 15.685], [-3.361, 7.978, 15.685], [4.855, 2.803, 15.685], [2.988, 4.744, 15.685], [1.12, 6.684, 15.685], [4.108, 0.216, 15.685], [7.469, 3.45, 15.685], [5.602, 5.39, 15.685], [3.735, 7.331, 15.685], [6.722, 0.862, 15.685], [0.0, 0.0, 13.48], [2.614, 0.647, 13.48], [0.747, 2.587, 13.48], [-1.12, 4.528, 13.48], [-2.988, 6.468, 13.48], [5.228, 1.294, 13.48], [3.361, 3.234, 13.48], [1.494, 5.175, 13.48], [-0.374, 7.115, 13.48], [7.843, 1.941, 13.48], [5.975, 3.881, 13.48], [4.108, 5.822, 13.48], [2.241, 7.762, 13.48], [-0.374, 1.509, 11.306], [2.241, 2.156, 11.306], [0.374, 4.097, 11.306], [-1.494, 6.037, 11.306], [-3.361, 7.978, 11.306], [4.855, 2.803, 11.306], [2.988, 4.744, 11.306], [1.12, 6.684, 11.306], [4.108, 0.216, 11.306], [7.469, 3.45, 11.306], [5.602, 5.39, 11.306], [3.735, 7.331, 11.306], [6.722, 0.862, 11.306], [0.0, 0.0, 9.104], [2.614, 0.647, 9.104], [0.747, 2.587, 9.104], [-1.12, 4.528, 9.104], [-2.988, 6.468, 9.104], [5.228, 1.294, 9.104], [3.361, 3.234, 9.104], [1.494, 5.175, 9.104], [-0.374, 7.115, 9.104], [7.843, 1.941, 9.104], [5.975, 3.881, 9.104], [4.108, 5.822, 9.104], [2.241, 7.762, 9.104], [-0.374, 1.509, 7.0], [2.241, 2.156, 7.0], [0.374, 4.097, 7.0], [-1.494, 6.037, 7.0], [-3.361, 7.978, 7.0], [4.855, 2.803, 7.0], [2.988, 4.744, 7.0], [1.12, 6.684, 7.0], [4.108, 0.216, 7.0], [7.469, 3.45, 7.0], [5.602, 5.39, 7.0], [3.735, 7.331, 7.0], [6.722, 0.862, 7.0]]}, "structure_after_dft": {"cell_A": [[9.71, 0.0, 0.0], [-4.855, 8.409, 0.0], [0.0, 0.0, 30.535]], "symbols": ["Mo", "S", "Se", "Mo", "S", "Se", "Mo", "S", "Se", "Mo", "S", "Se", "Mo", "S", "Se", "Mo", "S", "Se", "Mo", "S", "Se", "Mo", "S", "Se", "Mo", "S", "Se", "Os", "Os", "Os", "Os", "Os", "Os", "Os", "Os", "Os", "Os", "Os", "Os", "Os", "Os", "Os", "Os", "Os", "Os", "Os", "Os", "Os", "Os", "Os", "Os", "Os", "Os", "Os", "Os", "Os", "Os", "Os", "Os", "Os", "Os", "Os", "Os", "Os", "Os", "Os", "Os", "Os", "Os", "Os", "Os", "Os", "Os", "Os", "Os", "Os", "Os", "Os", "Os", "Os", "Os", "Os", "Os", "Os", "Os", "Os", "Os", "Os", "Os", "Os", "Os", "Os", "Os", "Os", "Os", "Os", "Os", "Os", "Os", "Os", "Os", "Os", "Os", "Os", "Os"], "positions_A": [[6.632, 1.43, 21.682], [6.518, 3.339, 20.149], [6.634, 3.284, 23.38], [4.944, 4.205, 21.749], [4.831, 6.021, 20.147], [4.952, 6.099, 23.374], [3.293, 6.974, 21.682], [3.362, 8.846, 19.982], [3.362, 8.844, 23.361], [9.871, 1.311, 21.682], [9.928, 3.118, 20.147], [9.8, 3.185, 23.374], [8.229, 4.155, 21.625], [8.217, 6.042, 19.911], [8.217, 6.041, 23.276], [6.577, 6.974, 21.625], [6.726, 8.862, 20.148], [6.62, 8.791, 23.381], [13.118, 1.384, 21.75], [13.072, 3.238, 20.222], [13.072, 3.238, 23.462], [11.444, 4.125, 21.749], [11.406, 5.922, 20.148], [11.398, 6.049, 23.38], [9.845, 6.995, 21.626], [9.893, 8.984, 20.148], [9.899, 8.84, 23.375], [-0.024, 0.006, 17.763], [2.549, 0.634, 17.817], [0.725, 2.637, 17.815], [-1.106, 4.572, 17.772], [-2.957, 6.434, 17.772], [5.198, 1.25, 17.815], [3.361, 3.235, 17.856], [1.515, 5.238, 17.817], [-0.419, 7.105, 17.772], [7.85, 1.917, 17.763], [6.02, 3.831, 17.818], [4.162, 5.818, 17.815], [2.257, 7.78, 17.763], [-0.374, 1.509, 15.701], [2.241, 2.156, 15.701], [0.374, 4.097, 15.701], [-1.494, 6.037, 15.701], [-3.361, 7.978, 15.701], [4.855, 2.803, 15.701], [2.988, 4.744, 15.701], [1.12, 6.684, 15.701], [4.108, 0.216, 15.701], [7.469, 3.45, 15.701], [5.602, 5.39, 15.701], [3.735, 7.331, 15.701], [6.722, 0.862, 15.701], [0.0, 0.0, 13.542], [2.614, 0.647, 13.542], [0.747, 2.587, 13.542], [-1.12, 4.528, 13.542], [-2.988, 6.468, 13.542], [5.228, 1.294, 13.542], [3.361, 3.234, 13.542], [1.494, 5.175, 13.542], [-0.374, 7.115, 13.542], [7.843, 1.941, 13.542], [5.975, 3.881, 13.542], [4.108, 5.822, 13.542], [2.241, 7.762, 13.542], [-0.374, 1.509, 11.333], [2.241, 2.156, 11.333], [0.374, 4.097, 11.333], [-1.494, 6.037, 11.333], [-3.361, 7.978, 11.333], [4.855, 2.803, 11.333], [2.988, 4.744, 11.333], [1.12, 6.684, 11.333], [4.108, 0.216, 11.333], [7.469, 3.45, 11.333], [5.602, 5.39, 11.333], [3.735, 7.331, 11.333], [6.722, 0.862, 11.333], [0.0, 0.0, 9.176], [2.614, 0.647, 9.176], [0.747, 2.587, 9.176], [-1.12, 4.528, 9.176], [-2.988, 6.468, 9.176], [5.228, 1.294, 9.176], [3.361, 3.234, 9.176], [1.494, 5.175, 9.176], [-0.374, 7.115, 9.176], [7.843, 1.941, 9.176], [5.975, 3.881, 9.176], [4.108, 5.822, 9.176], [2.241, 7.762, 9.176], [-0.374, 1.509, 7.085], [2.241, 2.156, 7.085], [0.374, 4.097, 7.085], [-1.494, 6.037, 7.085], [-3.361, 7.978, 7.085], [4.855, 2.803, 7.085], [2.988, 4.744, 7.085], [1.12, 6.684, 7.085], [4.108, 0.216, 7.085], [7.469, 3.45, 7.085], [5.602, 5.39, 7.085], [3.735, 7.331, 7.085], [6.722, 0.862, 7.085]]}}], "notes_on_the_results": {"notes": ["the sheet is polar, so its ionisation energy and affinity are those of the side that faces the contact; on the free sheet's far side the vacuum level differs from that side's by −0.74 eV, in r²SCAN", "the sheet is chemically bound, by over 1 J/m², so mixed states may lie in its gap, and the barriers only say where the free sheet's edges would lie"]}, "run_times": ["starting structure from the learned potential PET-MAD, 2 runs (92 to 105 atoms): 60 to 77 s each on 16 vCPUs (AMD EPYC).", "r²SCAN+rVV10 relaxation in our DFT code (92 atoms): 537 s on 16 vCPUs (AMD EPYC).", "r²SCAN+rVV10 single point in our DFT code, 2 runs (92 to 105 atoms): 335 to 390 s each on 60 vCPUs (AMD EPYC, Intel Xeon).", "r²SCAN+rVV10 single points on the whole and its two parts in our DFT code (92 atoms): 478 s on 16 vCPUs (Intel Xeon).", "r²SCAN+rVV10 relaxation in our DFT code (105 atoms): 417 s on 60 vCPUs (AMD EPYC).", "r²SCAN+rVV10 single points on the whole and its two parts in our DFT code (105 atoms): 106 s on 60 vCPUs (AMD EPYC)."]}